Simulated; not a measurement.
{"formula": "Rb3Bi2NpTe6", "space_group": "C2/m", "property": "band gap", "method": {"name": "HSE06, without phonons or spin–orbit coupling", "program": "dft", "known_error": "We have no test on such magnets, and in our tests on four magnetic dioxides of actinides HSE06 missed the measured gap by 0.3 eV on average."}, "notes": ["Whether the gap is direct is judged in the zone of the magnetic cell, which is twice as large as the crystal's primitive cell and folds its bands.", "Spin–orbit coupling, which is left out, may narrow this gap.", "In our tests on 266 insulators with bismuth, it took 0.45 eV off the gap in the median, and up to 1.7.", "HSE06 with spin–orbit coupling isn't set up here for magnets.", "The remaining notes are on the crystal's structure and ground state.", "A partly filled 5f shell has several states in r²SCAN, and a calculation can end in one that is up to 0.1 eV per atom above the lowest, with another gap and another ranking of the magnetic orders.", "The ground state's moments on neptunium are the spins alone, without the orbital moments that spin–orbit coupling brings. The real moments on neptunium, and their order, may be quite different, or they may vanish.", "The ground state's band edges weren't searched for again with spin–orbit coupling, so its gap with that may be too wide. The ground state's two gaps alone don't show whether spin–orbit coupling has inverted the bands.", "r²SCAN+rVV10 can choose the wrong magnetic order, or give one to a crystal that really has none."], "caution": "The crystal's structure or ground state is in some doubt; see the notes after the results.", "structure": {"cell": {"a": 7.931, "b": 13.737, "c": 8.879, "beta": 107.33}, "sites": [["Rb", "2a", 0, 0, 0], ["Rb", "4g", 0, 0.3337, 0], ["Bi", "4h", 0, 0.1667, 0.5], ["Np", "2d", 0, 0.5, 0.5], ["Te", "4i", 0.2333, 0, 0.706], ["Te", "8j", 0.2364, 0.3323, 0.7062]], "relaxed_in": "r²SCAN+rVV10", "starting_structure": "a calculated one from the Alexandria database"}, "values": {"band_gap_eV": 2.24, "gap_type": "indirect", "least_direct_gap_eV": 2.32, "band_gap_with_spin_orbit_eV": null}, "ground_state": {"method": "r²SCAN+rVV10", "program": "dft", "energy_above_hull_meV_per_atom": 4, "band_gap_eV": 1.44, "band_gap_with_spin_orbit_eV": 0.62, "magnetic_order": "antiferromagnetic", "kind_of_order_is_decided_in_this_method": false}, "notes_on_the_results": {"notes": ["The remaining notes are on the crystal's structure and ground state.", "The magnetic order is undecided, since the lowest states are too close to rank with confidence. The spins lie 7.9 Å or more apart and hardly couple, so they would be paramagnetic at all but the lowest temperatures.", "The gap depends on the order: in r²SCAN+rVV10 and on the same k-points, another state, with a net moment of 4.0 μB per formula unit, has a gap that is 0.05 eV narrower."]}, "run_times": {"this_property": ["HSE06 single point with band energies, 2 runs (24 atoms, 6 k-points, bands at 6 k-points, spin-polarised): 21 to 28 min each on 32 vCPUs (Intel Xeon).", "PBEsol+U single point, 2 runs (24 atoms, 4 k-points, spin-polarised): 67 s to 20 min each on 4 vCPUs (Intel Xeon).", "PBEsol+U search for the lowest filling of the orbitals (24 atoms, 4 k-points, spin-polarised, light settings): 20 min on 4 vCPUs (Intel Xeon).", "Together these used 29 vCPU-hours."]}}